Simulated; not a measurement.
{"formula": "BaSe", "space_group": "Fm-3m", "property": "relaxed structure and ground state", "method": {"name": "PBEsol", "program": "VASP 6.6.1", "in_general": "The crystal is relaxed with density functional theory in VASP, a plane-wave PAW code, using PBEsol, a GGA functional, with spin. DFT starts from a learned potential's guess (PET-MAD or PET-OMat) where that lies near the starting structure, and from the starting structure too where the guess goes far. A few collinear magnetic orders are tried wherever a moment survives, and the relaxation keeps the starting symmetry unless such an order lowers it. All this is at 0 K, for perfectly ordered crystals, without zero-point energy, spin–orbit coupling, a Hubbard U or long-range dispersion forces. VASP gives the energies, forces and stresses, and our own optimiser moves the atoms and the cell, with the stress corrected for the finite cutoff."}, "values": {"volume_Å3_per_atom": 35.14, "density_g_per_cm3": 5.11, "formation_energy_eV_per_atom": -2.071, "band_gap_eV": 1.84, "least_direct_gap_eV": 2.03, "magnetic_order": "none"}, "structure": {"cell": {"a": 6.551}, "sites": [["Ba", "4a", 0, 0, 0], ["Se", "4b", 0.5, 0.5, 0.5]], "relaxed_in": "PBEsol", "starting_structure": "a measured one from the Crystallography Open Database", "before_relaxation": {"space_group": "Fm-3m", "cell": {"a": 6.6}, "sites": [["Ba", "4a", 0, 0, 0], ["Se", "4b", 0.5, 0.5, 0.5]]}}, "measured": ["Measured at an unlisted temperature: a = 6.600 Å (Wyckoff, Crystal Structures, volume 1, 1963; COD 9008601). The relaxed volume is 2.2% smaller."], "notes_on_the_results": {"notes": ["Relaxed BaSe: space group Fm-3m, 2 atoms in the primitive cell, 35.14 Å³ per atom, 5.11 g/cm³", "Neighbours: Ba has 6 Se at 3.28 Å [BaSe₆ octahedron]. Se has 6 Ba at 3.28 Å.", "Formation energy: −2.071 eV per atom, from bcc Ba (space group Im-3m) and trigonal Se (space group P3_121).", "Magnetism: no moments survive from a start with parallel spins.", "Band gap (PBEsol): 1.84 eV, indirect, from Γ to X. The least direct gap is 2.03 eV, at X."]}, "run_times": {"this_calculation": ["VASP, PBEsol single point (2 atoms, 4×4×4 k-mesh, spin-polarised, light settings): 9 s on 16 vCPUs (AMD EPYC).", "The learned potential PET-OMat, finite-difference Hessian to precondition DFT's relaxation, 2 runs (2 atoms): 10 to 11 s each on 4 vCPUs (AMD EPYC).", "VASP, PBEsol relaxation, 2 runs (2 atoms): 21 s (7×7×7 k-mesh, 3 steps) and 23 s (4×4×4 k-mesh, 4 steps) on 16 vCPUs (AMD EPYC).", "VASP, PBEsol single point with band energies (2 atoms, 5×5×5 k-mesh, bands at 71 k-points): 17 s on 16 vCPUs (AMD EPYC).", "Together these used 20 vCPU-minutes."]}}